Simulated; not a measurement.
{"formula": "Sr5Nb4O15", "space_group": "P-3m1", "property": "electric field gradients and quadrupole couplings", "method": {"name": "r²SCAN", "program": "dft", "known_error": "In our tests on 74 crystals, 83 quadrupole couplings of various elements lay typically 10% from the measured ones, and within 25% four times in five, though small ones can be far off."}, "notes": ["The gradients are for atoms at rest. Vzz is the tensor's principal value of largest size. A coupling is the size of eQVzz/h, for the isotope's tabulated quadrupole moment Q (Stone, IAEA, INDC(NDS)-0833, 2021). A site's number counts its element's sites in the structure's order.", "The remaining notes are on the crystal's structure and ground state.", "In a wide-gap oxide of Ti, V, Nb, Ta, Mo or W, the gap in r²SCAN is typically 0 to 15% below the measured edge of absorption, by our tests."], "caution": "The crystal's structure or ground state is in some doubt; see the notes after the results.", "values": {"sites": {"Sr1": {"Vzz_1e21_V_per_m2": -2.06, "asymmetry": 0.0, "isotope": "87Sr", "quadrupole_coupling_size_MHz": 15.2, "highest_NQR_line_MHz": 2.53}, "Sr2": {"Vzz_1e21_V_per_m2": -2.97, "asymmetry": 0.0, "isotope": "87Sr", "quadrupole_coupling_size_MHz": 21.9, "highest_NQR_line_MHz": 3.65}, "Sr3": {"Vzz_1e21_V_per_m2": -1.09, "asymmetry": 0.0, "isotope": "87Sr", "quadrupole_coupling_size_MHz": 8.01, "highest_NQR_line_MHz": 1.34}, "Nb1": {"Vzz_1e21_V_per_m2": 7.08, "asymmetry": 0.0, "Vzz_axis": "along c", "isotope": "93Nb", "quadrupole_coupling_size_MHz": 54.7, "highest_NQR_line_MHz": 9.12}, "Nb2": {"Vzz_1e21_V_per_m2": 3.11, "asymmetry": 0.0, "Vzz_axis": "along c", "isotope": "93Nb", "quadrupole_coupling_size_MHz": 24.1, "highest_NQR_line_MHz": 4.01}, "O1": {"Vzz_1e21_V_per_m2": 1.48, "asymmetry": 0.17, "isotope": "17O", "quadrupole_coupling_size_MHz": 0.914, "highest_NQR_line_MHz": 0.273}, "O2": {"Vzz_1e21_V_per_m2": 0.8, "asymmetry": 0.02, "isotope": "17O", "quadrupole_coupling_size_MHz": 0.497, "highest_NQR_line_MHz": 0.149}, "O3": {"Vzz_1e21_V_per_m2": -2.49, "asymmetry": 0.27, "isotope": "17O", "quadrupole_coupling_size_MHz": 1.54, "highest_NQR_line_MHz": 0.455}}}, "structure": {"cell": {"a": 5.666, "c": 11.502}, "sites": [["Sr", "1a", 0, 0, 0], ["Sr", "2d", "1/3", "2/3", 0.2183], ["Sr", "2d", "1/3", "2/3", 0.5629], ["Nb", "2c", 0, 0, 0.321], ["Nb", "2d", "1/3", "2/3", 0.894], ["O", "3e", 0.5, 0, 0], ["O", "6i", 0.1656, 0.8344, 0.8062], ["O", "6i", 0.169, 0.831, 0.3917]], "relaxed_in": "r²SCAN", "starting_structure": "a guess, made by putting other elements into another crystal's structure, and relaxing or resizing it with learned potentials"}, "ground_state": {"method": "r²SCAN", "program": "dft", "energy_above_hull_meV_per_atom": 15, "magnetic_order": "none"}, "notes_on_the_results": {"notes": ["By Löwdin's projections, Nb1's d orbitals hold 3.13 electrons, and dxy + dx²−y² − (dxz + dyz)/2 − dz² is +0.11, with z along the axis of Vzz; Nb2's d orbitals hold 3.08 electrons, and dxy + dx²−y² − (dxz + dyz)/2 − dz² is +0.02, with z along the axis of Vzz. These counts move charge from anions to cations, so they compare only between sites with like neighbours, and to about 0.03 electron. A positive imbalance makes Vzz more positive, but uneven p orbitals, which aren't counted, often outweigh it.", "The remaining notes are on the crystal's structure and ground state.", "The crystal lies 15 meV per atom above another structure of this formula, a measured one (COD 8101224) in space group P-3c1."]}, "run_times": {"this_property": ["r²SCAN single point with electric field gradients (24 atoms, 196 k-points): 7 s on 16 vCPUs (AMD EPYC).", "r²SCAN single point (24 atoms, 196 k-points): 8 s on 16 vCPUs (AMD EPYC).", "Together these used 4.0 vCPU-minutes."]}}